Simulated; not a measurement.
{"formula": "Ag4OF2", "space_group": "I4/mmm", "property": "Bader charges", "method": {"name": "r²SCAN, with Bader's analysis of the density", "program": "our DFT code", "known_error": "In our tests on over 100 crystals, our DFT code's and VASP's mean charges of an element differed by 0.01 e in the median, and by about 0.3 e at most, in perchlorates, where our DFT code's match a calculation with all the electrons."}, "notes": ["Sites are numbered by element in the order of the structure's list, and are given only where an element's atoms differ by 0.05 e or more.", "A Bader charge is not an oxidation state: in a salt it's usually smaller, and in an alloy it also counts how the atoms share the space.", "Our own script averages the atoms' charges, and gives any maximum of the density on a bond between two like atoms of a non-metal or metalloid to those atoms.", "Electrons between the atoms, as in an electride, count as an atom's unless the density has a maximum there.", "The remaining notes are on the crystal's structure and ground state.", "r²SCAN puts Cu's and Ag's filled d levels too high, so such a compound's gap is typically 1 to 2 eV too narrow, and can close."], "structure": {"cell": {"a": 4.446, "c": 11.462}, "sites": [["Ag", "4c", 0, 0.5, 0], ["Ag", "4e", 0, 0, 0.1879], ["O", "2a", 0, 0, 0], ["F", "4e", 0, 0, 0.3698]], "relaxed_in": "r²SCAN", "starting_structure": "a calculated one from the Alexandria database"}, "values": {"mean_charges_e": {"Ag": 0.63, "O": -1.04, "F": -0.74}, "charges_of_unlike_sites_e": {"Ag1": 0.67, "Ag2": 0.59}, "mean_basin_volumes_Å3": {"Ag": 19.5, "O": 9.6, "F": 12.8}}, "ground_state": {"method": "r²SCAN", "program": "our DFT code", "energy_above_hull_meV_per_atom": 86, "magnetic_order": "none"}, "run_times": {"this_property": ["Our DFT code, r²SCAN single point with Bader charges (7 atoms, 864 k-points): 13 s on 4 vCPUs (AMD EPYC)."]}}